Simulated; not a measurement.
{"formula": "PmBi2PuO8", "space_group": "C2/m", "property": "refractive index and optical absorption", "method": {"name": "r²SCAN by independent particles, moved to HSE06's gap, without excitons, local fields, phonons or spin–orbit coupling", "program": "our DFT code", "known_error": "We have no test on magnets or with 4f electrons held in the core, and in our tests on 54 other crystals with direct gaps over 1.2 eV, it missed the refractive index measured below the gap by 3% on average."}, "notes": ["Spin–orbit coupling, which is left out, splits a partly filled f shell, and may change the gap and this spectrum markedly.", "The onsets share the error of HSE06's gap. We have no test on such magnets, and in our tests on four magnetic dioxides of actinides HSE06 missed the measured gap by 0.3 eV on average.", "The remaining notes are on the crystal's structure and ground state.", "Pm is calculated as trivalent, with its 4f electrons held in the core, so their moment and levels are left out. Its PAW file is pslibrary's, regenerated with an added f projector that was set by agreement with VASP.", "A partly filled 5f shell has several states in r²SCAN, and a calculation can end in one that is up to 0.1 eV per atom above the lowest, with another gap and another ranking of the magnetic orders.", "r²SCAN puts the filled 5f levels of plutonium too high and the empty ones too low, so the real gap may be much wider than r²SCAN's, as it was by 1.5 to 2 eV in our tests of three dioxides.", "The ground state's band edges weren't searched for again with spin–orbit coupling, so its gap with that may be too wide. The ground state's two gaps alone don't show whether spin–orbit coupling has inverted the bands.", "With spin–orbit coupling a gap in r²SCAN is usually too narrow, unless the bands are inverted, so it needn't be nearer the real one than the gap without.", "The ground state's values with spin–orbit coupling are our DFT code's without it, plus the changes that VASP finds in r²SCAN, since our DFT code can't add it with our PAW files that hold 4f electrons in the core.", "r²SCAN can choose the wrong magnetic order, or give one to a crystal that really has none."], "caution": "Some of these results are doubtful; see the notes after them.", "structure": {"cell": {"a": 7.566, "b": 7.5, "c": 7.099, "beta": 92.74}, "sites": [["Pm", "2a", 0, 0, 0], ["Bi", "4i", 0.4755, 0, 0.7628], ["Pu", "2c", 0, 0, 0.5], ["O", "4g", 0, 0.3154, 0], ["O", "4h", 0, 0.2482, 0.5], ["O", "4i", 0.164, 0, 0.296], ["O", "4i", 0.1948, 0, 0.7513]], "relaxed_in": "r²SCAN", "starting_structure": "a calculated one from the Alexandria database"}, "values": {"refractive_index_at_long_wavelengths": 2.27, "electronic_permittivity": 5.15, "refractive_index_at_589_nm": 2.5, "refractive_index_at_589_nm_by_polarisation": {"at 38° from a": 2.33, "at 35° from c": 2.52, "along b": 2.64}, "birefringence_at_long_wavelengths": 0.183, "birefringence_at_589_nm": 0.312, "abbe_number": null, "onset_of_direct_absorption_at_1_per_μm_eV": 2.28, "onset_above_band_gap_eV": 0.2, "onset_of_direct_absorption_at_10_per_μm_eV": 2.69, "direct_absorption_at_589_nm_per_μm": 0, "efficiency_of_an_ideal_solar_cell_0.5_μm_thick_by_direct_absorption_percent": 15.6}, "ground_state": {"method": "r²SCAN", "program": "our DFT code", "energy_above_hull_meV_per_atom": 96, "magnetic_order_without_4f_moments": "antiferromagnetic"}, "notes_on_the_results": {"notes": ["Every transition is moved up by 0.86 eV, which makes the least direct gap 2.16 eV, as in HSE06. The band gap in HSE06 is 2.07 eV, and without phonons nothing is absorbed between the two.", "The transition across r²SCAN's least direct gap is forbidden or nearly so: its Kane energy 2|p|²/m is under 0.01 eV. No transition at that point up to 3.0 eV higher has a mean Kane energy of 1 eV.", "Some polarisation reaches 1 per μm at 2.24 eV, and at 2.47 eV all of them do, a spread of 0.23 eV. The first polarisation lies along b and the last at 17° from c, 90° apart.", "Up to 9 eV, the mean ε₂, smoothed by 0.1 eV, has peaks of 3.3 at 3.5 eV and 6.1 at 7.9 eV.", "The mean index rises by 0.1734 from 656 to 486 nm, for an Abbe number of 8.7, which doesn't count, since the crystal absorbs at or near those wavelengths.", "Sunlight (AM1.5G) offers 13.0 mA/cm² above the band gap of 2.07 eV, of which a film 500 nm thick on a mirror, with no reflection at its front, absorbs 9.6 by direct transitions. With only the radiative loss of a perfect absorber with that gap, a film's efficiency would be 15.6%.", "In a magnet one shift for all transitions is crude, and those within an ion's own shell, which colour many such crystals, are missing. With Bi and Pu, spin–orbit coupling could lower the edge by anything from almost nothing to about 1.2 eV, and no value from this spectrum is corrected for that. If p, d or f levels of Bi and Pu form a band edge, spin–orbit coupling mixes them, which can brighten a weak or forbidden transition, though not one that parity forbids, and can shrink the spread between polarisations. The 4f electrons of Pm are held in the core, so every transition from or to them is missing, and the real crystal can absorb light below these onsets. r²SCAN misplaces the f levels of Pu, so the transitions from or to them are unreliable.", "Spin–orbit coupling, which is left out, may take much of so narrow a gap or invert it, which would make this spectrum's edge false.", "The remaining notes are on the crystal's structure and ground state.", "The ground state's moments on plutonium are the spins alone, without the orbital moments that spin–orbit coupling brings. The real moments on plutonium, and their order, may be quite different, or they may vanish."]}, "run_times": {"this_property": ["Our DFT code, HSE06 single point with band energies, 2 runs (24 atoms, 16 k-points, bands at 3 k-points, spin-polarised): 4.6 to 4.7 min each on 16 vCPUs.", "Our DFT code, PBEsol+U single point, 2 runs (24 atoms, 9 k-points, spin-polarised): 10 to 11 s each on 4 vCPUs (AMD EPYC).", "Our DFT code, PBEsol+U search for the lowest filling of the orbitals (24 atoms, 9 k-points, spin-polarised, light settings): 16 s on 4 vCPUs (AMD EPYC).", "Our DFT code, r²SCAN single point with independent-particle optics, 2 runs (24 atoms, 96 k-points, spin-polarised): 57 s (1 k-point for the optics, 67 empty bands) and 14 min (116 empty bands, k·p interpolation between the k-points) on 16 vCPUs (Intel Xeon).", "Together these used 6.6 vCPU-hours."]}}